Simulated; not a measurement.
{"formula": "MoCrMnGa", "space_group": "F-43m", "property": "Bader charges", "method": {"name": "r²SCAN, with Bader's analysis of the density", "program": "our DFT code", "known_error": "In our tests on over 100 crystals, our DFT code's and VASP's mean charges of an element differed by 0.01 e in the median, and by about 0.3 e at most, in perchlorates, where our DFT code's match a calculation with all the electrons."}, "notes": ["A Bader charge is not an oxidation state: in a salt it's usually smaller, and in an alloy it also counts how the atoms share the space.", "Our own script averages the atoms' charges, and gives any maximum of the density on a bond between two like atoms of a non-metal or metalloid to those atoms.", "Electrons between the atoms, as in an electride, count as an atom's unless the density has a maximum there.", "The remaining notes are on the crystal's structure and ground state.", "r²SCAN puts the magnetic metals Cr, Fe and Co too low in energy beside many of their compounds, so one that has been made can seem unstable, most of all where that element is among its competing phases.", "r²SCAN can give a metal moments that are too large, or that the real one lacks, and can choose the wrong order."], "values": {"mean_charges_e": {"Mo": -0.26, "Cr": 0.4, "Mn": 0.35, "Ga": -0.48}, "mean_basin_volumes_Å3": {"Mo": 17.9, "Cr": 12.1, "Mn": 12.0, "Ga": 15.7}}, "structure": {"cell": {"a": 6.136}, "sites": [["Mo", "4a", 0, 0, 0], ["Cr", "4c", 0.25, 0.25, 0.25], ["Mn", "4d", 0.75, 0.75, 0.75], ["Ga", "4b", 0.5, 0.5, 0.5]], "relaxed_in": "r²SCAN", "starting_structure": "a calculated one from the Open Quantum Materials Database"}, "ground_state": {"method": "r²SCAN", "program": "our DFT code", "energy_above_hull_meV_per_atom": 176, "magnetic_order": "ferrimagnetic"}, "run_times": {"this_property": ["Our DFT code, r²SCAN single point with Bader charges (4 atoms, 16×16×16 k-mesh, spin-polarised): 85 s on 4 vCPUs (Intel Xeon)."]}}